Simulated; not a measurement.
{"formula": "NbFe6P4", "space_group": "P-6m2", "property": "magnetocrystalline anisotropy and orbital moments", "method": {"name": "r²SCAN with spin–orbit coupling, in the projected form, by second variation, summed by tetrahedra, without the spins' canting", "program": "dft", "known_error": "On 20 ferromagnetic metals in our tests, given their measured structures and orders, it had the measured easy direction for 16 and the anisotropy constant within a factor of two for 10, but another order can reverse its sign. r²SCAN has no unique form for spins that can tilt. On 60 random magnets with small cells, in the DFT code but with smearing, older PAW data and coarser k-meshes, the spin–orbit part in its multicollinear form, which we trust less, differed from the projected form's by a median of 21%, and had the other sign for 6."}, "notes": ["The anisotropy is for 0 K, and includes the dipolar energy. We haven't tested the orbital moments against measurements.", "The remaining notes are on the crystal's structure and ground state.", "r²SCAN puts the magnetic metals Cr, Fe and Co too low in energy beside many of their compounds, so one that has been made can seem unstable, most of all where that element is among its competing phases.", "r²SCAN can give a metal moments that are too large, or that the real one lacks, and can choose the wrong order."], "caution": "The crystal's structure or ground state is in some doubt; see the notes after the results.", "structure": {"cell": {"a": 6.541, "c": 3.483}, "sites": [["Nb", "1a", 0, 0, 0], ["Fe", "3j", 0.5406, 0.4594, 0], ["Fe", "3k", 0.1998, 0.8002, 0.5], ["P", "1c", "1/3", "2/3", 0], ["P", "3k", 0.8187, 0.1813, 0.5]], "relaxed_in": "r²SCAN", "starting_structure": "a guess, made by putting other elements into another crystal's structure, and relaxing or resizing it with learned potentials"}, "values": {"anisotropy_constant_MJ_per_m3": 0.12, "anisotropy_energy_meV_per_magnetic_atom": 0.016, "easy_axis": "[243]", "hard_axis": "[−0.14 −0.28 1]", "direction_is_clear_of_the_k_point_error": true, "orbital_moments_μB": {"spins along [243]": {"Nb": 0.003, "Fe1": 0.045, "Fe2": 0.039}, "spins along a": {"Nb": -0.003, "Fe1": 0.043, "Fe2": 0.038}}}, "ground_state": {"method": "r²SCAN", "program": "dft", "energy_above_hull_meV_per_atom": 71, "magnetic_order": "antiferromagnetic"}, "notes_on_the_results": {"notes": ["In the calculated order, spins are parallel out to 2.62 Å, and opposed in half of the Fe1–Fe2 pairs at 2.70 Å and in all of the Fe1–Fe1 pairs at 3.48 Å. An element's sites are numbered as they come in the structure. The real crystal's pattern can be another.", "Spin–orbit coupling is added to the collinear state by second variation. In r²SCAN the spin moments within atomic spheres are Nb ±0.10; Fe1 ±2.14 and ±2.05; Fe2 ±1.48 and ±1.38 μB.", "The easiest direction is [243]. Spins along a cost 0.0161 meV per magnetic atom more, and along [−0.14 −0.28 1], the hardest, 0.0939. The barrier between the first two is K = 0.120 MJ/m³, to within about 0.021 from the k-points and how they are summed. The order has less symmetry than the crystal, and this is for the domain whose spins are reversed by the shortest step along [110] and kept by that along a.", "In meV per magnetic atom, the energy along a less that along [243] is made of +0.0178 from spin–orbit coupling in second variation with smearing, −0.0057 from removing the smearing and +0.0041 from the dipolar fields between the atoms (without a sample's shape). Half the change in each element's spin–orbit energy is Nb +0.0131, Fe +0.0046, P +0.0002. That splits what two elements cause together equally between them, and would add up to the first part if second order were exact.", "Orbital moments are means over a site's atoms, projected on orthogonalised (Löwdin) atomic orbitals, in second variation, and positive where parallel to the atom's spin.", "The dipolar part is summed over the spin density of the run without spin–orbit coupling. It leaves out each atom's field on itself, taking an atom to be all the points that lie nearest to it. With touching spheres as the atoms, it would be +0.0036 meV per magnetic atom, in place of +0.0041.", "In its projected form, r²SCAN sees the spin density only along the direction that is being tested, so a tilt of the spins away from that direction has no exchange field. Symmetry lets the spins cant when they lie along some of these directions. The projected form leaves out the energy of that canting, which can exceed the whole anisotropy, and reverse its sign.", "The finest k-mesh has 1,440 points. The directions' energies are summed on it by tetrahedra, which have no smearing but converge more slowly with the k-mesh. The density, the spin and orbital moments and the elements' shares have a Gaussian smearing of 0.1 eV. The PAW data and the cutoff, of 561 eV, are the defaults of the DFT code.", "The remaining notes are on the crystal's structure and ground state.", "In its magnetic order, a distortion shifts atoms by up to 0.02 Å, which is averaged out in the structure that is given."]}, "run_times": {"this_property": ["r²SCAN single point (22 atoms, 180 k-points, spin-polarised): 44 s on 8 vCPUs (Intel Xeon).", "NumPy and SciPy, dipolar sum over the spin density: 6 s on 8 vCPUs (Intel Xeon).", "r²SCAN single point with force-theorem magnetic anisotropy, continued from the converged state (22 atoms, 180 k-points, 1,440-point k-mesh for the non-self-consistent bands, spin-polarised): 13 min on 8 vCPUs (Intel Xeon).", "Together these used 1.9 vCPU-hours."]}}